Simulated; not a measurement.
{"formula": "LaAgAl4Ge2", "space_group": "R-3m", "property": "optical response and colour of a metal", "method": {"name": "r²SCAN", "program": "dft", "known_error": "In our tests on 21 metals, its reflectance near 633 nm missed the measured one by 4 percentage points in the median, but by 19 to 28 in copper, TiN and AuAl₂, and in an earlier test by 38 in VN."}, "notes": ["The spectrum is that of independent particles, without local fields or spin–orbit coupling. The free electrons' damping isn't calculated, but taken as 0.1 eV. The transitions between bands are smeared by 0.1 eV, and their lifetimes, which would smooth peaks and dips, are left out.", "A reflectance is a flat surface's at normal incidence, and the colour is that of its mirror reflection in daylight. They and ε are means over polarisations. The film is free-standing and has that mean ε, and the sunlight is AM1.5G. The sphere is far smaller than the wavelength, and a value for a range is a mean over photon energy. The dip is the lowest clear local minimum from 390 to 750 nm, and its place is only rough.", "r²SCAN misplaces the f levels of La, so the transitions from or to them are unreliable.", "The lowest plasmon is taken as the first energy at which ε₁ rises through zero with an ε₂ under 2, or under 5 if that zero is sharp. The strongest peak of energy loss can lie far higher. Over 8 eV ε₁ often grazes zero, so the plasmon can be many eV wide, and another zero could have counted. Its energy hasn't been tested against measurement."], "structure": {"cell": {"a": 4.252, "c": 32.065}, "sites": [["La", "3a", 0, 0, 0], ["Ag", "3b", 0, 0, 0.5], ["Al", "6c", 0, 0, 0.1915], ["Al", "6c", 0, 0, 0.419], ["Ge", "6c", 0, 0, 0.2737]], "relaxed_in": "r²SCAN", "starting_structure": "a guess, made by putting other elements into another crystal's structure, and relaxing or resizing it with learned potentials"}, "values": {"unscreened_plasma_energy_of_free_electrons_eV": 3.57, "least_unscreened_plasma_energy_over_polarisations_eV": 1.85, "polarisation_of_plasmon_and_onset": "across c", "lowest_plasmon_eV": 14.23, "interband_onset_eV": null, "reflectance_percent": {"450 nm": 51, "550 nm": 54, "633 nm": 51, "650 nm": 50}, "permittivity_at_633_nm": {"ε1": 13, "ε2": 23}, "dip_in_reflectance": {"wavelength_nm": 400, "reflectance_percent": 46}, "interband_ε2": {"0.5 eV": 27, "0.75 eV": 17, "1 eV": 18, "1.25 eV": 16, "1.5 eV": 16, "2 eV": 23, "3 eV": 16, "5 eV": 7.8}, "colour_CIELAB": {"L*": 78, "a*": -3, "b*": 2, "C*": 3}, "sunlight_absorbed_by_an_opaque_piece_percent": 49, "daylight_through_a_10_nm_film_percent": 18, "width_of_hyperbolic_range_eV": 0.08, "absorption_of_a_small_sphere_in_water_um2_per_um3": {"400 to 700 nm": 11, "700 to 1350 nm": 4.8}, "mean_interband_ε2_from_800_to_2500_nm": 18}, "ground_state": {"method": "r²SCAN", "program": "dft", "energy_above_hull_meV_per_atom": 0, "magnetic_order": "none"}, "notes_on_the_results": {"notes": ["The free electrons' plasma energy is 3.57 eV (4.2 across c and 1.8 along c). The plasmon is given for light polarised across c, where the crystal conducts best. That polarisation's ε₁ first rises through zero at 0.92 eV, but with an ε₂ of 16 that is too damped to count as a plasmon. The lowest zero that is sharp, or has little loss, is the plasmon at 14.23 eV.", "Up to 8 eV, the mean ε₂ of the transitions between bands has local peaks of 28 at 0.6 eV, 26 at 2.2 eV and 25 at 3.7 eV. For light polarised across c, the ε₂ of the transitions between bands is already over 1 at 0.3 eV, the lowest energy that is looked at, so no onset is given. A clear window, in which it stays under 1 just above the plasmon, is looked for only where the plasmon lies under 5 eV.", "At 633 nm, depending on the polarisation, it reflects 49% across c and 55% along c, a contrast of 6 points.", "The absorption of a small sphere of it in water has no strong, clear peak between 0.5 and 5 eV, but rises to 57 μm² per μm³ by 5 eV. The sphere's plasmon needs ε₁ near −3.5 and a small ε₂.", "From 0.34 eV to 0.42 eV the crystal is hyperbolic: ε₁ is negative for one polarisation and positive for another, and in both larger in size than ε₂. The loss matters least at 0.37 eV, where ε is −71 + 50i across c and 20 + 15i along c. Its lower end is set by the positive ε₁, and just beyond it ε is 15 + 16i along c. Its upper end is set by the negative ε₁, and just beyond it ε is −46 + 48i across c."]}, "run_times": {"this_property": ["r²SCAN single point with independent-particle optics (8 atoms, 432 k-points, 61 empty bands, k·p interpolation between the k-points): 16 min on 4 vCPUs (AMD EPYC)."]}}